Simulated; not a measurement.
{"material": "amorphous Si₀.₇Zr₀.₃O₂ on Ge", "family": "amorphous insulators on silicon, germanium and other cubic channels", "design": {"channel": "Ge", "host": "Si", "guest": "Zr", "share": 0.3, "nitrogen": 0}, "what": "one periodic stack of amorphous Si₀.₇Zr₀.₃O₂ and Ge(001), with two interfaces", "formula": "Zr13Ge88O104Si31", "method": "A stack is periodic, with two abrupt interfaces on Ge(001), and has no native oxide, interlayer, hydrogen or fixed charge. The insulator has just enough extra anions to take the electrons of the faces' cut bonds. The insulator was melted and quenched between the faces by the learned potential PET-MAD, with every mass set to 25 u, under restraints that keep the channel whole, its back bonds free of anions, the anions apart and the film unpolarised. Then r²SCAN relaxed it for up to about eight steps at one k-point, with the channel's inner planes held, and lined up the two sides by the potentials at their atoms. The insulator's edges are medians over 6 cells of the glass alone, which PET-MAD quenched and r²SCAN relaxed. They are from PBE0 with 1/ε∞ of exact exchange, in one snapshot of PET-MAD's zero-point and 300 K vibrations. The channel's edges are HSE06's at r²SCAN's lattice, with the valence edge raised as spin–orbit coupling raises r²SCAN's. The code is our DFT code, but for the channel's lattice and spin–orbit shift and the glass's ε∞, which are VASP's.", "check_against_measurements": {"summary": "This method failed its check, against internal photoemission from one group on 12 channels and photoemission from seven groups on silicon. Between channels, a change in the insulator's conduction edge over the channel's valence edge was 0.68 eV off (root mean square), where 0.5 was allowed and predicting no change gives 0.70. A change of insulator was 0.69 eV off for electrons, against 0.64, and 0.87 for holes, against 0.92. Without silica, both were about twice as far off as predicting no change. Against internal photoemission, the conduction edges of insulators other than silica lay 0.5 eV too low on silicon, on average, and 0.5 eV too high on germanium. Barriers for holes were 0.7 eV too high on average, and Al₂O₃'s and HfO₂'s on silicon 0.9 to 2.3 eV too high. Nine of the alloy channels weren't compared, SiGe among them. The channel's gap, which the barrier for electrons subtracts, is unchecked, as are the density, the permittivity and the bonds.", "properties": {}}, "caveats": ["The potential feels no long-range field, and it sets where the ions near the interface end up, and so the interface's dipole. Melting eight pairs again in r²SCAN moved their mean barriers by up to 0.7 eV, and the standard errors leave that out.", "A stack has a gap if r²SCAN gives it over 0.3 eV at its one k-point. The others are averaged in, and the mean is unsound if they are the majority.", "By our own rule, a cell is partly crystallised if its cations' strongest Bragg peak is over half a perfect crystal's. Glassy ones have 0.15 to 0.4 of it, and some lie between.", "The hybrid's gaps of these glasses can miss those of real films by about 2 eV either way. Silica's is 9.9 eV against a measured 8.9 (Afanas'ev and Stesmans, 2000)."], "this_stack": {"electron_barrier_ev": 4.096, "hole_barrier_ev": 3.477, "r2scan_gap_at_one_k_point_ev": 0.333}, "mean_of_all_stacks": {"electron_barrier_ev": 3.695, "hole_barrier_ev": 3.878, "percent_with_a_gap": 90.0}, "partly_crystallised": false, "strongest_bragg_peak_of_the_cations": 0.249, "mean_atom_of_the_channel_faces": {"bonds_to_insulator_anions": 2.0, "bonds_to_insulator_cations": 0.0, "bonds_along_the_face": 0.0, "share_with_under_four_bonds": 0.125}, "largest_force_left_ev_angstrom": 0.119, "quench_ps": 13.8, "structure_from_learned_potential": {"lattice_angstrom": [[11.361, 0.0, 0.0], [0.0, 11.361, 0.0], [0.0, 0.0, 32.208]], "sites_fractional": [["Ge", 0.9796, 0.9614, 0.4461], ["Ge", 0.2809, 0.2864, 0.4423], ["Ge", 0.026, 0.5151, 0.4371], ["Ge", 0.229, 0.7261, 0.443], ["Ge", 0.5216, 0.006, 0.4371], ["Ge", 0.7283, 0.2221, 0.4382], ["Ge", 0.5195, 0.5243, 0.4513], ["Ge", 0.7516, 0.7384, 0.4427], ["Ge", 0.1344, 0.3714, 0.3948], ["Ge", 0.3679, 0.1239, 0.4005], ["Ge", 0.1241, 0.8707, 0.3986], ["Ge", 0.3762, 0.6195, 0.4008], ["Ge", 0.6122, 0.3732, 0.4011], ["Ge", 0.8829, 0.115, 0.3995], ["Ge", 0.6335, 0.8652, 0.3954], ["Ge", 0.8755, 0.62, 0.3969], ["Ge", 0.9988, 0.2486, 0.3543], ["Ge", 0.2487, 0.9967, 0.3547], ["Ge", 0.9984, 0.7484, 0.3535], ["Ge", 0.2535, 0.5016, 0.3527], ["Ge", 0.4942, 0.2464, 0.3545], ["Ge", 0.7532, 0.9989, 0.3534], ["Ge", 0.4971, 0.747, 0.3545], ["Ge", 0.7459, 0.494, 0.3554], ["Ge", 0.125, 0.125, 0.3086], ["Ge", 0.375, 0.375, 0.3086], ["Ge", 0.125, 0.625, 0.3086], ["Ge", 0.375, 0.875, 0.3086], ["Ge", 0.625, 0.125, 0.3086], ["Ge", 0.875, 0.375, 0.3086], ["Ge", 0.625, 0.625, 0.3086], ["Ge", 0.875, 0.875, 0.3086], ["Ge", 0.0, 0.0, 0.2646], ["Ge", 0.25, 0.25, 0.2646], ["Ge", 0.0, 0.5, 0.2646], ["Ge", 0.25, 0.75, 0.2646], ["Ge", 0.5, 0.0, 0.2646], ["Ge", 0.75, 0.25, 0.2646], ["Ge", 0.5, 0.5, 0.2646], ["Ge", 0.75, 0.75, 0.2646], ["Ge", 0.125, 0.375, 0.2205], ["Ge", 0.375, 0.125, 0.2205], ["Ge", 0.125, 0.875, 0.2205], ["Ge", 0.375, 0.625, 0.2205], ["Ge", 0.625, 0.375, 0.2205], ["Ge", 0.875, 0.125, 0.2205], ["Ge", 0.625, 0.875, 0.2205], ["Ge", 0.875, 0.625, 0.2205], ["Ge", 0.0, 0.25, 0.1764], ["Ge", 0.25, 0.0, 0.1764], ["Ge", 0.0, 0.75, 0.1764], ["Ge", 0.25, 0.5, 0.1764], ["Ge", 0.5, 0.25, 0.1764], ["Ge", 0.75, 0.0, 0.1764], ["Ge", 0.5, 0.75, 0.1764], ["Ge", 0.75, 0.5, 0.1764], ["Ge", 0.125, 0.125, 0.1323], ["Ge", 0.375, 0.375, 0.1323], ["Ge", 0.125, 0.625, 0.1323], ["Ge", 0.375, 0.875, 0.1323], ["Ge", 0.625, 0.125, 0.1323], ["Ge", 0.875, 0.375, 0.1323], ["Ge", 0.625, 0.625, 0.1323], ["Ge", 0.875, 0.875, 0.1323], ["Ge", 0.9983, 0.0076, 0.087], ["Ge", 0.2523, 0.248, 0.0861], ["Ge", 0.0034, 0.4983, 0.0873], ["Ge", 0.2491, 0.7518, 0.0862], ["Ge", 0.5081, 0.993, 0.0899], ["Ge", 0.749, 0.2547, 0.0885], ["Ge", 0.4993, 0.5076, 0.0879], ["Ge", 0.7547, 0.7441, 0.09], ["Ge", 0.1113, 0.3609, 0.042], ["Ge", 0.3954, 0.126, 0.0461], ["Ge", 0.1279, 0.8852, 0.0437], ["Ge", 0.3759, 0.6266, 0.0415], ["Ge", 0.6336, 0.3936, 0.0461], ["Ge", 0.8674, 0.131, 0.0428], ["Ge", 0.6038, 0.8388, 0.0492], ["Ge", 0.8922, 0.6387, 0.0439], ["Ge", 0.9642, 0.2698, 0.9882], ["Ge", 0.2749, 0.9963, 0.0035], ["Ge", 0.9857, 0.7901, 0.9969], ["Ge", 0.2313, 0.5053, 0.004], ["Ge", 0.5229, 0.2595, 0.0038], ["Ge", 0.7479, 0.9649, 0.0161], ["Ge", 0.4394, 0.7538, 0.9815], ["Ge", 0.7716, 0.5102, 0.0007], ["O", 0.1041, 0.9999, 0.5933], ["Si", 0.8585, 0.7666, 0.6973], ["Si", 0.195, 0.5465, 0.8191], ["O", 0.4074, 0.3417, 0.9805], ["Si", 0.9795, 0.4492, 0.5309], ["Si", 0.5485, 0.6494, 0.8442], ["Si", 0.4117, 0.3675, 0.6286], ["O", 0.9008, 0.8067, 0.5588], ["O", 0.4385, 0.4178, 0.9032], ["O", 0.3423, 0.0104, 0.5968], ["O", 0.861, 0.3976, 0.9762], ["O", 0.1969, 0.0393, 0.8866], ["Zr", 0.9541, 0.7163, 0.8339], ["O", 0.9955, 0.662, 0.78], ["O", 0.8635, 0.8636, 0.4365], ["O", 0.4946, 0.5126, 0.5063], ["Si", 0.367, 0.1431, 0.5772], ["Si", 0.7727, 0.8325, 0.5321], ["Zr", 0.1462, 0.6478, 0.9254], ["O", 0.1215, 0.3773, 0.7175], ["O", 0.588, 0.7436, 0.9646], ["Zr", 0.0907, 0.7446, 0.6671], ["Si", 0.5323, 0.0011, 0.8727], ["Zr", 0.3748, 0.0979, 0.6988], ["O", 0.5255, 0.511, 0.8336], ["O", 0.2634, 0.6332, 0.7863], ["Si", 0.8299, 0.2536, 0.5299], ["Si", 0.2864, 0.6185, 0.7368], ["Si", 0.2338, 0.0378, 0.7811], ["O", 0.7505, 0.582, 0.9489], ["O", 0.4473, 0.2944, 0.8373], ["O", 0.9687, 0.444, 0.4809], ["O", 0.8647, 0.5932, 0.8638], ["O", 0.8513, 0.3782, 0.6922], ["O", 0.7955, 0.799, 0.74], ["O", 0.8657, 0.38, 0.5501], ["Si", 0.6194, 0.1448, 0.7417], ["O", 0.7717, 0.8055, 0.9151], ["O", 0.7705, 0.7316, 0.4974], ["O", 0.4601, 0.8922, 0.8938], ["O", 0.8755, 0.4293, 0.7674], ["O", 0.8314, 0.8422, 0.8247], ["Si", 0.3462, 0.364, 0.9356], ["Zr", 0.8753, 0.4772, 0.9076], ["O", 0.7667, 0.7568, 0.6588], ["O", 0.298, 0.5935, 0.5431], ["O", 0.1264, 0.6174, 0.4603], ["O", 0.4142, 0.6986, 0.8536], ["O", 0.1153, 0.4581, 0.7912], ["Si", 0.0095, 0.7064, 0.5671], ["O", 0.5057, 0.9411, 0.4861], ["O", 0.5181, 0.3811, 0.6609], ["O", 0.4533, 0.0592, 0.8371], ["Zr", 0.607, 0.0323, 0.5256], ["Zr", 0.6939, 0.3689, 0.6624], ["Si", 0.4929, 0.78, 0.7037], ["O", 0.5845, 0.7085, 0.6116], ["O", 0.2402, 0.1961, 0.562], ["O", 0.7181, 0.1841, 0.5526], ["O", 0.2384, 0.0667, 0.662], ["O", 0.0291, 0.9649, 0.4967], ["O", 0.1258, 0.6243, 0.8554], ["O", 0.8814, 0.3182, 0.8842], ["O", 0.4306, 0.447, 0.5866], ["Zr", 0.6858, 0.8689, 0.7802], ["Si", 0.4257, 0.426, 0.8526], ["Si", 0.1844, 0.1417, 0.9209], ["O", 0.7918, 0.9705, 0.5192], ["Zr", 0.9671, 0.01, 0.5547], ["O", 0.6928, 0.0447, 0.7648], ["O", 0.656, 0.9614, 0.8526], ["O", 0.2837, 0.2453, 0.9184], ["O", 0.057, 0.201, 0.9132], ["Si", 0.2737, 0.734, 0.5384], ["O", 0.5504, 0.8537, 0.7407], ["O", 0.0263, 0.8694, 0.8656], ["O", 0.3285, 0.4844, 0.7275], ["O", 0.4092, 0.2268, 0.6159], ["O", 0.5761, 0.6678, 0.6907], ["O", 0.1822, 0.2351, 0.4829], ["O", 0.2543, 0.4704, 0.9486], ["Zr", 0.506, 0.8572, 0.6008], ["O", 0.2899, 0.7756, 0.49], ["O", 0.2108, 0.8473, 0.6419], ["O", 0.5453, 0.094, 0.9104], ["O", 0.4687, 0.8658, 0.6631], ["O", 0.1584, 0.6364, 0.9898], ["O", 0.6367, 0.6201, 0.4445], ["O", 0.6995, 0.2685, 0.7331], ["Si", 0.6816, 0.7048, 0.9281], ["O", 0.3286, 0.9984, 0.7467], ["Si", 0.3896, 0.4856, 0.5399], ["O", 0.0294, 0.5204, 0.9257], ["O", 0.7175, 0.2245, 0.631], ["O", 0.36, 0.7048, 0.9343], ["Si", 0.3742, 0.7817, 0.8907], ["O", 0.6108, 0.6481, 0.89], ["O", 0.866, 0.8898, 0.9905], ["O", 0.16, 0.6314, 0.7119], ["O", 0.9443, 0.1719, 0.533], ["O", 0.1932, 0.0812, 0.9668], ["O", 0.6271, 0.1148, 0.4613], ["O", 0.1151, 0.0888, 0.7618], ["Si", 0.662, 0.6614, 0.65], ["O", 0.7821, 0.283, 0.4839], ["Zr", 0.8248, 0.9489, 0.8775], ["Si", 0.2164, 0.9799, 0.6232], ["O", 0.3813, 0.899, 0.9815], ["Zr", 0.0831, 0.2578, 0.7725], ["O", 0.7744, 0.0731, 0.9223], ["O", 0.0337, 0.7684, 0.9453], ["O", 0.6388, 0.8506, 0.5507], ["O", 0.9689, 0.8534, 0.6862], ["O", 0.1348, 0.7572, 0.5503], ["Zr", 0.0034, 0.5289, 0.7406], ["O", 0.2864, 0.1634, 0.8013], ["O", 0.2876, 0.399, 0.6526], ["O", 0.6147, 0.7257, 0.811], ["Si", 0.8374, 0.3194, 0.7376], ["O", 0.7111, 0.5306, 0.6417], ["O", 0.4621, 0.1287, 0.5409], ["O", 0.6313, 0.2348, 0.9649], ["O", 0.5532, 0.1125, 0.6986], ["O", 0.9309, 0.6399, 0.6984], ["O", 0.0988, 0.3798, 0.5449], ["O", 0.3143, 0.253, 0.716], ["O", 0.3193, 0.375, 0.5206], ["Si", 0.9725, 0.2141, 0.8706], ["Si", 0.6526, 0.1047, 0.9434], ["O", 0.0538, 0.2558, 0.8325], ["O", 0.9173, 0.0887, 0.8593], ["O", 0.6096, 0.0294, 0.5954], ["O", 0.6338, 0.0151, 0.9825], ["O", 0.3712, 0.7978, 0.567], ["O", 0.0226, 0.6839, 0.6159], ["O", 0.2922, 0.4682, 0.8443], ["O", 0.2092, 0.9358, 0.8157], ["O", 0.8462, 0.0438, 0.6006], ["O", 0.9753, 0.5837, 0.5458], ["O", 0.5081, 0.1859, 0.7708], ["Si", 0.4265, 0.1777, 0.8111], ["Si", 0.1589, 0.9203, 0.8624], ["O", 0.235, 0.8159, 0.8869], ["Si", 0.2029, 0.2947, 0.5283], ["O", 0.9271, 0.2172, 0.7503], ["Si", 0.2604, 0.3794, 0.7022], ["Si", 0.7255, 0.1152, 0.6001], ["O", 0.3697, 0.7202, 0.7194]]}, "structure_after_r2scan": {"lattice_angstrom": [[11.361, 0.0, 0.0], [0.0, 11.361, 0.0], [0.0, 0.0, 32.208]], "sites_fractional": [["Ge", 0.9734, 0.9616, 0.4458], ["Ge", 0.288, 0.3029, 0.4441], ["Ge", 0.0228, 0.5128, 0.4351], ["Ge", 0.2232, 0.7281, 0.4407], ["Ge", 0.5143, 0.007, 0.4354], ["Ge", 0.7212, 0.2221, 0.4372], ["Ge", 0.5143, 0.5253, 0.451], ["Ge", 0.7471, 0.7393, 0.4424], ["Ge", 0.1346, 0.3677, 0.3938], ["Ge", 0.3592, 0.1293, 0.4005], ["Ge", 0.1205, 0.8746, 0.3972], ["Ge", 0.3735, 0.621, 0.3998], ["Ge", 0.6092, 0.3743, 0.4001], ["Ge", 0.8788, 0.1175, 0.3995], ["Ge", 0.6293, 0.868, 0.3945], ["Ge", 0.872, 0.6199, 0.3955], ["Ge", 0.9975, 0.2479, 0.3538], ["Ge", 0.2492, 0.998, 0.354], ["Ge", 0.9974, 0.7481, 0.3534], ["Ge", 0.2512, 0.5009, 0.3523], ["Ge", 0.4916, 0.2452, 0.3544], ["Ge", 0.7524, 0.9987, 0.3533], ["Ge", 0.4965, 0.7467, 0.3539], ["Ge", 0.7438, 0.4933, 0.3545], ["Ge", 0.125, 0.125, 0.3086], ["Ge", 0.375, 0.375, 0.3086], ["Ge", 0.125, 0.625, 0.3086], ["Ge", 0.375, 0.875, 0.3086], ["Ge", 0.625, 0.125, 0.3086], ["Ge", 0.875, 0.375, 0.3086], ["Ge", 0.625, 0.625, 0.3086], ["Ge", 0.875, 0.875, 0.3086], ["Ge", 0.0, 0.0, 0.2646], ["Ge", 0.25, 0.25, 0.2646], ["Ge", 0.0, 0.5, 0.2646], ["Ge", 0.25, 0.75, 0.2646], ["Ge", 0.5, 0.0, 0.2646], ["Ge", 0.75, 0.25, 0.2646], ["Ge", 0.5, 0.5, 0.2646], ["Ge", 0.75, 0.75, 0.2646], ["Ge", 0.125, 0.375, 0.2205], ["Ge", 0.375, 0.125, 0.2205], ["Ge", 0.125, 0.875, 0.2205], ["Ge", 0.375, 0.625, 0.2205], ["Ge", 0.625, 0.375, 0.2205], ["Ge", 0.875, 0.125, 0.2205], ["Ge", 0.625, 0.875, 0.2205], ["Ge", 0.875, 0.625, 0.2205], ["Ge", 0.0, 0.25, 0.1764], ["Ge", 0.25, 0.0, 0.1764], ["Ge", 0.0, 0.75, 0.1764], ["Ge", 0.25, 0.5, 0.1764], ["Ge", 0.5, 0.25, 0.1764], ["Ge", 0.75, 0.0, 0.1764], ["Ge", 0.5, 0.75, 0.1764], ["Ge", 0.75, 0.5, 0.1764], ["Ge", 0.125, 0.125, 0.1323], ["Ge", 0.375, 0.375, 0.1323], ["Ge", 0.125, 0.625, 0.1323], ["Ge", 0.375, 0.875, 0.1323], ["Ge", 0.625, 0.125, 0.1323], ["Ge", 0.875, 0.375, 0.1323], ["Ge", 0.625, 0.625, 0.1323], ["Ge", 0.875, 0.875, 0.1323], ["Ge", 0.9968, 0.0076, 0.0866], ["Ge", 0.2526, 0.2458, 0.0861], ["Ge", 0.9989, 0.5002, 0.0866], ["Ge", 0.2459, 0.7522, 0.0863], ["Ge", 0.5081, 0.9931, 0.0897], ["Ge", 0.7472, 0.2584, 0.0875], ["Ge", 0.498, 0.5091, 0.0877], ["Ge", 0.7503, 0.747, 0.0901], ["Ge", 0.1173, 0.3656, 0.0414], ["Ge", 0.3924, 0.1223, 0.0448], ["Ge", 0.1208, 0.8809, 0.0426], ["Ge", 0.3744, 0.6296, 0.0408], ["Ge", 0.6256, 0.3914, 0.0442], ["Ge", 0.852, 0.1174, 0.0419], ["Ge", 0.5957, 0.8343, 0.0487], ["Ge", 0.884, 0.6387, 0.0427], ["Ge", 0.9494, 0.2775, 1.0], ["Ge", 0.2682, 0.9934, 0.0039], ["Ge", 0.9756, 0.7886, 0.996], ["Ge", 0.2291, 0.511, 0.0031], ["Ge", 0.5132, 0.2582, 0.0021], ["Ge", 0.734, 0.9539, 0.0122], ["Ge", 0.4303, 0.7531, 0.9801], ["Ge", 0.764, 0.508, 0.0003], ["O", 0.0892, 0.0071, 0.5944], ["Si", 0.8326, 0.7684, 0.6938], ["Si", 0.1759, 0.5439, 0.8175], ["O", 0.3968, 0.3349, 0.9772], ["Si", 0.9679, 0.4527, 0.5292], ["Si", 0.5317, 0.6454, 0.8428], ["Si", 0.387, 0.37, 0.6264], ["O", 0.8915, 0.8105, 0.5581], ["O", 0.4196, 0.4118, 0.8996], ["O", 0.3258, 0.0129, 0.5947], ["O", 0.8562, 0.3903, 0.9774], ["O", 0.1696, 0.0387, 0.8884], ["Zr", 0.9364, 0.7133, 0.833], ["O", 0.9792, 0.6664, 0.7787], ["O", 0.8625, 0.8593, 0.4342], ["O", 0.4835, 0.5118, 0.5056], ["Si", 0.3485, 0.1422, 0.5723], ["Si", 0.7632, 0.8346, 0.5317], ["Zr", 0.1318, 0.6422, 0.9247], ["O", 0.0902, 0.391, 0.715], ["O", 0.5771, 0.7382, 0.9614], ["Zr", 0.0706, 0.7554, 0.6661], ["Si", 0.5176, 0.9986, 0.8712], ["Zr", 0.3533, 0.1107, 0.7035], ["O", 0.5069, 0.5086, 0.8302], ["O", 0.2412, 0.6317, 0.7845], ["Si", 0.8164, 0.2575, 0.5289], ["Si", 0.2616, 0.6243, 0.7346], ["Si", 0.2032, 0.039, 0.7819], ["O", 0.7397, 0.5741, 0.9474], ["O", 0.4372, 0.2917, 0.8328], ["O", 0.9589, 0.4473, 0.4789], ["O", 0.8499, 0.5846, 0.8615], ["O", 0.8237, 0.3688, 0.6934], ["O", 0.772, 0.803, 0.7368], ["O", 0.8532, 0.3846, 0.5482], ["Si", 0.5949, 0.1458, 0.7411], ["O", 0.7609, 0.796, 0.912], ["O", 0.7648, 0.7341, 0.4967], ["O", 0.4467, 0.8886, 0.8917], ["O", 0.8334, 0.4559, 0.7649], ["O", 0.8156, 0.8403, 0.8225], ["Si", 0.3304, 0.3607, 0.9337], ["Zr", 0.8616, 0.4729, 0.9059], ["O", 0.7397, 0.7516, 0.6559], ["O", 0.2839, 0.5959, 0.5376], ["O", 0.1192, 0.6201, 0.4565], ["O", 0.3977, 0.6937, 0.8533], ["O", 0.0899, 0.4568, 0.791], ["Si", 0.9994, 0.7093, 0.5658], ["O", 0.5026, 0.9365, 0.4836], ["O", 0.4886, 0.3735, 0.6611], ["O", 0.4366, 0.0557, 0.8357], ["Zr", 0.5949, 0.0319, 0.5242], ["Zr", 0.6651, 0.3626, 0.6645], ["Si", 0.4719, 0.7805, 0.7028], ["O", 0.5594, 0.6998, 0.6096], ["O", 0.2189, 0.1858, 0.556], ["O", 0.7044, 0.1879, 0.5514], ["O", 0.2318, 0.0775, 0.6613], ["O", 0.02, 0.9669, 0.4966], ["O", 0.1104, 0.6205, 0.8544], ["O", 0.8599, 0.311, 0.8847], ["O", 0.4118, 0.4632, 0.5881], ["Zr", 0.666, 0.8686, 0.7793], ["Si", 0.4087, 0.4217, 0.8492], ["Si", 0.1638, 0.1406, 0.9233], ["O", 0.7806, 0.9714, 0.5173], ["Zr", 0.9557, 0.0151, 0.5544], ["O", 0.6676, 0.0467, 0.7647], ["O", 0.6413, 0.9593, 0.8511], ["O", 0.2604, 0.2454, 0.9169], ["O", 0.0325, 0.1988, 0.9196], ["Si", 0.2613, 0.7371, 0.5358], ["O", 0.5293, 0.8549, 0.7398], ["O", 0.0066, 0.8637, 0.8667], ["O", 0.3023, 0.4918, 0.7227], ["O", 0.3891, 0.2372, 0.6071], ["O", 0.551, 0.665, 0.6902], ["O", 0.1717, 0.2512, 0.479], ["O", 0.2434, 0.4699, 0.9477], ["Zr", 0.492, 0.8543, 0.5997], ["O", 0.2781, 0.7822, 0.4878], ["O", 0.1947, 0.8567, 0.6428], ["O", 0.5308, 0.0923, 0.9086], ["O", 0.4545, 0.8624, 0.661], ["O", 0.1477, 0.6357, 0.9887], ["O", 0.6278, 0.6261, 0.4425], ["O", 0.6699, 0.2734, 0.7372], ["Si", 0.6699, 0.6964, 0.9256], ["O", 0.2941, 0.9994, 0.7463], ["Si", 0.3772, 0.4892, 0.5396], ["O", 0.0154, 0.5148, 0.9248], ["O", 0.6977, 0.2248, 0.6305], ["O", 0.3483, 0.7029, 0.9334], ["Si", 0.3588, 0.7795, 0.8899], ["O", 0.5993, 0.6386, 0.8876], ["O", 0.8585, 0.8905, 0.9867], ["O", 0.1346, 0.6418, 0.711], ["O", 0.9305, 0.175, 0.5311], ["O", 0.1834, 0.0814, 0.9685], ["O", 0.6204, 0.1141, 0.459], ["O", 0.0851, 0.0952, 0.764], ["Si", 0.6344, 0.6551, 0.6491], ["O", 0.7686, 0.2876, 0.483], ["Zr", 0.8115, 0.9447, 0.8762], ["Si", 0.2042, 0.9883, 0.6234], ["O", 0.3695, 0.8978, 0.9783], ["Zr", 0.0639, 0.2653, 0.7769], ["O", 0.7601, 0.0682, 0.9201], ["O", 0.0208, 0.7634, 0.9442], ["O", 0.6301, 0.8497, 0.5507], ["O", 0.9389, 0.858, 0.6808], ["O", 0.1231, 0.7613, 0.5482], ["Zr", 0.9759, 0.5342, 0.7385], ["O", 0.2615, 0.1608, 0.8033], ["O", 0.2605, 0.3923, 0.6505], ["O", 0.596, 0.7248, 0.8098], ["Si", 0.8061, 0.3322, 0.7414], ["O", 0.6825, 0.5229, 0.6427], ["O", 0.4452, 0.1233, 0.5365], ["O", 0.6218, 0.2305, 0.9634], ["O", 0.5331, 0.12, 0.6965], ["O", 0.9072, 0.6437, 0.696], ["O", 0.0864, 0.3828, 0.5433], ["O", 0.2759, 0.2611, 0.7195], ["O", 0.3111, 0.3714, 0.5243], ["Si", 0.9571, 0.2105, 0.8739], ["Si", 0.6388, 0.101, 0.9414], ["O", 0.0447, 0.2573, 0.838], ["O", 0.9096, 0.0839, 0.8598], ["O", 0.595, 0.0312, 0.5929], ["O", 0.6203, 0.0079, 0.9792], ["O", 0.3578, 0.7995, 0.5649], ["O", 0.0132, 0.686, 0.6145], ["O", 0.2752, 0.46, 0.8393], ["O", 0.1811, 0.9368, 0.8163], ["O", 0.8312, 0.0478, 0.5988], ["O", 0.9651, 0.5881, 0.5433], ["O", 0.4694, 0.173, 0.766], ["Si", 0.4026, 0.1724, 0.8103], ["Si", 0.1376, 0.9186, 0.8637], ["O", 0.2199, 0.8153, 0.8858], ["Si", 0.1891, 0.2966, 0.5263], ["O", 0.9004, 0.2413, 0.7603], ["Si", 0.2292, 0.3851, 0.7004], ["Si", 0.7094, 0.1179, 0.5988], ["O", 0.3461, 0.7262, 0.7182]]}, "definitions": "The barrier for holes is the channel's valence edge less the insulator's, and that for electrons is the insulator's conduction edge less the channel's. By our own rule, the glass's valence edge passes over one filled level for every 20 anions, which in oxides usually puts it 0.2 to 0.7 eV under the highest, and with nitrogen can put it further. Its conduction edge passes over up to as many empty levels that are spread over fewer than ten atoms.", "run_times": ["r²SCAN and HSE06 on the channel's crystal in our DFT code (8 atoms): 44 s on 16 vCPUs (Intel Xeon).", "melt, quench and vibrations of the glass with PET-MAD, 6 runs (111 atoms): 1,100 to 2,789 s each on 4 vCPUs (AMD EPYC, Intel Xeon).", "r²SCAN relaxation of the glass in our DFT code, 6 runs (111 atoms): 137 to 367 s each on 16 vCPUs (AMD EPYC, Intel Xeon).", "levels of the glass in our DFT code, once with HSE06 and twice with dielectric-dependent PBE0, 6 runs (111 atoms): 236 to 490 s each on 16 vCPUs (AMD EPYC, Intel Xeon).", "melt and quench of the insulator on the channel with PET-MAD, 10 runs (236 atoms): 626 to 1,889 s each on 16 vCPUs (AMD EPYC, Intel Xeon).", "r²SCAN relaxation of the stack in our DFT code, 10 runs (236 atoms): 250 to 776 s each on 16 vCPUs (AMD EPYC, Intel Xeon)."]}